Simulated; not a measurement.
{"formula": "Sr7Ag2Au2", "space_group": "Imm2", "property": "electric field gradients and quadrupole couplings", "method": {"name": "r²SCAN", "program": "dft", "known_error": "These runs use's own PAW data, which differ from the ground state's."}, "notes": ["The gradients are for atoms at rest. Vzz is the tensor's principal value of largest size. A coupling is the size of eQVzz/h, for the isotope's tabulated quadrupole moment Q (Stone, IAEA, INDC(NDS)-0833, 2021). A site's number counts its element's sites in the structure's order.", "Spin–orbit coupling is left out, which can move the gradients at and beside Au. In our tests it moved some heavy elements' by next to nothing, and Bi's in Bi₂Se₃ by over half."], "caution": "Some of these results are doubtful; see the notes after them.", "structure": {"cell": {"a": 4.391, "b": 17.118, "c": 10.594}, "sites": [["Sr", "2a", 0, 0, 0], ["Sr", "4d", 0, 0.115, 0.396], ["Sr", "4d", 0, 0.3102, 0.6047], ["Sr", "4d", 0, 0.3663, 0.2415], ["Ag", "2a", 0, 0, 0.6617], ["Ag", "2b", 0, 0.5, 0.7271], ["Au", "4d", 0, 0.2413, 0.8963]], "relaxed_in": "r²SCAN", "starting_structure": "a calculated one from the Alexandria database"}, "values": {"sites": {"Sr1": {"Vzz_1e21_V_per_m2": 2.47, "asymmetry": 0.64, "isotope": "87Sr", "quadrupole_coupling_size_MHz": 18.2, "highest_NQR_line_MHz": 2.93}, "Sr2": {"Vzz_1e21_V_per_m2": 1.5, "asymmetry": 0.26, "isotope": "87Sr", "quadrupole_coupling_size_MHz": 11.0, "highest_NQR_line_MHz": 1.83}, "Sr3": {"Vzz_1e21_V_per_m2": 2.15, "asymmetry": 0.93, "isotope": "87Sr", "quadrupole_coupling_size_MHz": 15.8, "highest_NQR_line_MHz": 2.45}, "Sr4": {"Vzz_1e21_V_per_m2": 4.19, "asymmetry": 0.08, "isotope": "87Sr", "quadrupole_coupling_size_MHz": 30.9, "highest_NQR_line_MHz": 5.15}, "Ag1": {"Vzz_1e21_V_per_m2": -2.81, "asymmetry": 0.2}, "Ag2": {"Vzz_1e21_V_per_m2": -2.82, "asymmetry": 0.21}, "Au": {"Vzz_1e21_V_per_m2": 9.71, "asymmetry": 0.52, "Vzz_axis": "along a", "isotope": "197Au", "quadrupole_coupling_size_MHz": 128, "highest_NQR_line_MHz": 67.0}}}, "ground_state": {"method": "r²SCAN", "program": "dft", "energy_above_hull_meV_per_atom": 34, "magnetic_order": "none"}, "notes_on_the_results": {"notes": ["By Löwdin's projections in the DFT code, Au's d orbitals hold 9.69 electrons, and dxy + dx²−y² − (dxz + dyz)/2 − dz² is 0.00, with z along the axis of Vzz. These counts move charge from anions to cations, so they compare only between sites with like neighbours, and to about 0.03 electron. A positive imbalance makes Vzz more positive, but uneven p orbitals, which aren't counted, often outweigh it.", "The gradient at Au is less sure than the known error says. Those of linear gold(I) were 11 to 38% too small, and those of square-planar gold(III) up to 1.9 mm/s off, most of all where the measured one is near zero.", "At Sr1, Sr2, Sr3, Sr4, Ag1 and Ag2, a coarser mesh of k-points may change the gradient by up to a quarter, or by 0.04 × 10²¹ V/m² where it is small.", "Where the asymmetry is near 1, Vzz's sign and axis say little."]}, "run_times": {"this_property": ["r²SCAN single point with electric field gradients (11 atoms, 540 k-points): 4.5 min on 4 vCPUs (Intel Xeon).", "r²SCAN single point with electric field gradients on a coarser k-mesh as a check (11 atoms, 225 k-points): 96 s on 4 vCPUs (Intel Xeon).", "r²SCAN single point (11 atoms, 225 k-points): 62 s on 4 vCPUs (AMD EPYC).", "Together these used 29 vCPU-minutes."]}}